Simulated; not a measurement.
{"formula": "Zr2PtAu", "space_group": "P2_1/m", "property": "electric field gradients and quadrupole couplings", "method": {"name": "r²SCAN", "program": "dft", "known_error": "These runs use's own PAW data, which differ from the ground state's."}, "notes": ["The gradients are for atoms at rest. Vzz is the tensor's principal value of largest size. A coupling is the size of eQVzz/h, for the isotope's tabulated quadrupole moment Q (Stone, IAEA, INDC(NDS)-0833, 2021). A site's number counts its element's sites in the structure's order.", "Spin–orbit coupling is left out, which can move the gradients at and beside Pt and Au. In our tests it moved some heavy elements' by next to nothing, and Bi's in Bi₂Se₃ by over half.", "We haven't compared a gradient at Pt with measurement, so the known error doesn't cover it."], "caution": "Some of these results are doubtful; see the notes after them.", "values": {"sites": {"Zr1": {"Vzz_1e21_V_per_m2": 1.78, "asymmetry": 0.83, "isotope": "91Zr", "quadrupole_coupling_size_MHz": 7.56, "highest_NQR_line_MHz": 2.06}, "Zr2": {"Vzz_1e21_V_per_m2": -0.94, "asymmetry": 0.28, "isotope": "91Zr", "quadrupole_coupling_size_MHz": 3.99, "highest_NQR_line_MHz": 1.18}, "Pt": {"Vzz_1e21_V_per_m2": 24.6, "asymmetry": 0.32}, "Au": {"Vzz_1e21_V_per_m2": 27.7, "asymmetry": 0.36, "Vzz_axis": "along c", "isotope": "197Au", "quadrupole_coupling_size_MHz": 366, "highest_NQR_line_MHz": 187}}}, "structure": {"cell": {"a": 5.544, "b": 4.313, "c": 7.032, "beta": 109.4}, "sites": [["Zr", "2e", 0.2094, 0.25, 0.4341], ["Zr", "2e", 0.226, 0.25, 0.9226], ["Pt", "2e", 0.6773, 0.25, 0.296], ["Au", "2e", 0.6849, 0.25, 0.7923]], "relaxed_in": "r²SCAN", "starting_structure": "a guess, made by putting other elements into another crystal's structure, and relaxing or resizing it with learned potentials"}, "ground_state": {"method": "r²SCAN", "program": "dft", "energy_above_hull_meV_per_atom": 13, "magnetic_order": "none"}, "notes_on_the_results": {"notes": ["By Löwdin's projections in the DFT code, Au's d orbitals hold 9.47 electrons, and dxy + dx²−y² − (dxz + dyz)/2 − dz² is −0.05, with z along the axis of Vzz. These counts move charge from anions to cations, so they compare only between sites with like neighbours, and to about 0.03 electron. A positive imbalance makes Vzz more positive, but uneven p orbitals, which aren't counted, often outweigh it.", "The gradient at Pt is what is left of large parts that cancel.", "The gradient at Au is less sure than the known error says. Those of linear gold(I) were 11 to 38% too small, and those of square-planar gold(III) up to 1.9 mm/s off, most of all where the measured one is near zero.", "At Zr1, Zr2 and Pt, a coarser mesh of k-points may change the gradient by up to a quarter, or by 0.04 × 10²¹ V/m² where it is small.", "Where the asymmetry is near 1, Vzz's sign and axis say little."]}, "run_times": {"this_property": ["r²SCAN single point with electric field gradients (8 atoms, 2,520 k-points): 95 s on 16 vCPUs (Intel Xeon).", "r²SCAN single point with electric field gradients on a coarser k-mesh as a check (8 atoms, 1,188 k-points): 2.7 min on 4 vCPUs (Intel Xeon).", "r²SCAN single point (8 atoms, 560 k-points): 17 s on 16 vCPUs (AMD EPYC).", "Together these used 41 vCPU-minutes."]}}